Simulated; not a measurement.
{"formula": "PdAu2Ga4", "space_group": "C2/m", "property": "Bader charges", "method": {"name": "r²SCAN, with Bader's analysis of the density", "program": "our DFT code", "known_error": "In our tests on over 100 crystals, our DFT code's and VASP's mean charges of an element differed by 0.01 e in the median, and by about 0.3 e at most, in perchlorates, where our DFT code's match a calculation with all the electrons."}, "notes": ["Sites are numbered by element in the order of the structure's list, and are given only where an element's atoms differ by 0.05 e or more.", "A Bader charge is not an oxidation state: in a salt it's usually smaller, and in an alloy it also counts how the atoms share the space.", "Our own script averages the atoms' charges, and gives any maximum of the density on a bond between two like atoms of a non-metal or metalloid to those atoms.", "Electrons between the atoms, as in an electride, count as an atom's unless the density has a maximum there.", "The values leave out spin–orbit coupling."], "structure": {"cell": {"a": 12.897, "b": 3.41, "c": 6.306, "beta": 116.71}, "sites": [["Pd", "2a", 0, 0, 0], ["Au", "4i", 0.2481, 0, 0.2938], ["Ga", "4i", 0.0865, 0, 0.4551], ["Ga", "4i", 0.3701, 0, 0.0659]], "relaxed_in": "r²SCAN", "starting_structure": "a calculated one from the Alexandria database"}, "values": {"mean_charges_e": {"Pd": -0.59, "Au": -0.75, "Ga": 0.52}, "charges_of_unlike_sites_e": {"Ga1": 0.43, "Ga2": 0.61}, "mean_basin_volumes_Å3": {"Pd": 18.9, "Au": 21.9, "Ga": 15.3}}, "ground_state": {"method": "r²SCAN", "program": "our DFT code", "energy_above_hull_meV_per_atom": 64, "magnetic_order": "none"}, "run_times": {"this_property": ["Our DFT code, r²SCAN single point with Bader charges (7 atoms, 768 k-points): 12 s on 16 vCPUs (AMD EPYC)."]}}